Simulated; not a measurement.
{"formula": "Ho3Co4Ge13", "space_group": "Pm-3n", "property": "orbital make-up of the electronic states", "method": {"name": "r²SCAN, with Löwdin's projections of the states", "program": "our DFT code", "known_error": "In our tests on 61 crystals, our DFT code and VASP agreed within 0.05 eV on a centre and 1 point on a share nine times in ten, but another choice of orbitals often changes a share by 10 to 60% of itself, and typically moves a centre by 0.1 eV, or by 0.3 for an early metal's d and 0.7 for a metal's p."}, "notes": ["Our DFT code projects the states on free atoms' orbitals, made orthogonal by Löwdin's method, and our own script averages over energy, so counts and shares are approximate.", "A shell's centre is the mean energy of the middle 80% of its filled states, over all its element's atoms, and its marks are the means around their 10% and 90% points. Its count includes its share of the bonds, so a formally empty shell has one too.", "Energies are from the Fermi level, and states are counted down to −12 eV, or −17 for Ho 5d, Ge 4s and Ge 4p. A shell may have gaps between its marks, so its centre is a mean and needn't be a level. Weight in a distant band can pull a mark far out, and the centre too.", "Densities of states are of both spins, and are converged to about 5%, except beside narrow peaks and in dips. Those at the Fermi level are averaged over about 0.1 eV, so beside a steep edge they take in its tail.", "The rest of the states lies in shells that aren't named, such as most elements' outer s, or in no orbital, as between the atoms. Most metals' empty p shells aren't projected on, so their neighbours' counts and shares take in part of that weight.", "The d shell of Ho is wide enough to take in part of the neighbours' states, so its weight in the filled states and at the Fermi level can be too high.", "The remaining notes are on the crystal's structure and ground state.", "Ho is calculated as trivalent, with its 4f electrons held in the core, so their moment and levels are left out. Its PAW file is pslibrary's, regenerated with an added f projector that was set by agreement with VASP.", "r²SCAN puts the magnetic metals Cr, Fe and Co too low in energy beside many of their compounds, so one that has been made can seem unstable, most of all where that element is among its competing phases."], "structure": {"cell": {"a": 8.699}, "sites": [["Ho", "6c", 0.25, 0, 0.5], ["Co", "8e", 0.25, 0.25, 0.25], ["Ge", "2a", 0, 0, 0], ["Ge", "24k", 0, 0.1532, 0.3037]], "relaxed_in": "r²SCAN", "starting_structure": "a calculated one from the Materials Project"}, "values": {"filled_shells": {"Ho 5d": {"electrons_per_atom": 2.3, "centre_eV": -3.76, "lower_mark_eV": -9.4, "upper_mark_eV": -0.9}, "Co 3d": {"electrons_per_atom": 8.0, "centre_eV": -2.16, "lower_mark_eV": -3.9, "upper_mark_eV": -1.0}, "Ge 4s": {"electrons_per_atom": 1.5, "centre_eV": -8.51, "lower_mark_eV": -11.7, "upper_mark_eV": -3.1}, "Ge 4p": {"electrons_per_atom": 2.6, "centre_eV": -3.76, "lower_mark_eV": -9.1, "upper_mark_eV": -0.9}}, "states_at_the_fermi_level_per_eV_per_atom": 0.29, "mean_states_per_eV_per_atom_in_ranges_from_the_fermi_level": {"−1.5 to 0 eV": 0.54, "−0.3 to 0 eV": 0.37, "0 to 0.3 eV": 0.22, "0 to 1.5 eV": 0.43}, "shares_at_the_fermi_level_percent": {"Ge 4p": 47, "Co 3d": 25, "Ho 5d": 14, "Ge 4s": 8, "the rest": 6}, "states_at_the_fermi_level_per_eV_per_atom_of_its_element": {"Ho 5d": 0.27, "Co 3d": 0.36, "Ge 4s": 0.036, "Ge 4p": 0.21}}, "ground_state": {"method": "r²SCAN", "program": "our DFT code", "energy_above_hull_meV_per_atom": 68, "magnetic_order_without_4f_moments": "none"}, "notes_on_the_results": {"notes": ["Within 1.5 eV of the Fermi level the density of states, per eV and atom and averaged over about 0.1 eV, is highest (1.14) at −1.25 eV. It stays above half of that from −2.93 to −1.02 eV, which reaches beyond those 1.5 eV. Within 1.5 eV of the Fermi level it is lowest (0.16) at +0.20 eV."]}, "run_times": {"this_property": ["Our DFT code, r²SCAN single point with density of states (40 atoms, 4×4×4 k-mesh, 8×8×8 k-mesh for the density of states): 1.8 min on 16 vCPUs (Intel Xeon)."]}}